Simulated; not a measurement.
{"formula": "Ag2In2TeS3", "space_group": "C2", "property": "surface energy and band edges", "of": {"face": "(1 1 0)", "terminations": ["S, with In at 0.56 Å beneath it as cut", "Ag, with S at 0.91 Å beneath it as cut"]}, "method": {"name": "r²SCAN+rVV10 on a slab", "program": "dft"}, "notes": ["The cut breaks 7.6 Ag–S (2.55 to 2.56 Å) and 2.5 In–S (2.49 Å) bonds per nm², for the two new faces together.", "The slab's two sides differ, so its energy and stress are their means, and any pair of numbers is in the order of the terminations.", "The slab is bare and stoichiometric. A learned potential (PET-OMat) chose its cut.", "The values leave out spin–orbit coupling.", "The remaining notes are on the crystal's structure and ground state.", "r²SCAN+rVV10 puts Cu's and Ag's filled d levels too high, so such a compound's gap is typically 0.6 to 1.1 eV too narrow, and can close."], "caution": "Some of these results are doubtful; see the notes after them.", "structure": {"cell": {"a": 13.012, "b": 5.93, "c": 6.091, "beta": 116.75}, "sites": [["Ag", "4c", 0.1423, 0, 0.8636], ["In", "4c", 0.1276, 0.4635, 0.3885], ["Te", "2a", 0, 0.7439, 0], ["S", "2b", 0, 0.2295, 0.5], ["S", "4c", 0.2488, 0.2185, 0.2667]], "relaxed_in": "r²SCAN+rVV10", "starting_structure": "a calculated one, made by putting other elements into a structure from the Materials Project or the Crystallography Open Database and relaxing it with the learned potential PET-OMat", "slab": {"atoms": 32, "thickness_A": 21.1, "surface_cell": {"a": 6.09, "b": 7.15, "gamma": 114.2}}}, "values": {"mean_surface_energy_J_per_m2": null, "ionisation_energy_eV": null, "electron_affinity_eV": null}, "ground_state": {"method": "r²SCAN+rVV10", "program": "dft", "energy_above_hull_meV_per_atom": 43, "magnetic_order": "none"}, "notes_on_the_results": {"notes": ["As cut, the slab has an electric field inside, from a polar cut or from charge that passes between its sides, and it wasn't relaxed. Another termination of this face needn't have one. Such a field tilts a slab's levels, and makes its energy depend on its thickness. So its figures are unreliable, and none is given as a value."], "on_the_method": {"known_error": "None applies, since it gives no value."}}, "run_times": {"this_property": ["The learned potential PET-OMat, first guess at the structure, which DFT may not use (8 atoms): 15 s on 4 vCPUs (Intel Xeon).", "The learned potential PET-OMat, screening and relaxations of candidate slabs, 4 runs (at most 128 atoms): from 37 s (1 face) to 6.4 min (15 faces) on 16 vCPUs, summing to 9.0 min.", "r²SCAN+rVV10 single point, 10 runs (cell with vacuum): from 8 s (24 atoms, 9 k-points) to 55 s (32 atoms, 20 k-points) on 16 vCPUs, summing to 5.0 min.", "r²SCAN+rVV10 single point, 6 runs: from 13 s (8 atoms, 140 k-points) to 2.3 min (24 atoms, 20 k-points, cell with vacuum) on 4 vCPUs, summing to 4.9 min.", "r²SCAN+rVV10 relaxation in a fixed cell (24 atoms, 16 k-points, cell with vacuum, 6 steps): 1.9 min on 4 vCPUs (Intel Xeon Platinum 8488C).", "r²SCAN+rVV10 relaxation in a fixed cell, 2 runs (32 atoms, 16 k-points, cell with vacuum, 6 steps): 40 to 75 s each on 16 vCPUs.", "r²SCAN+rVV10 relaxation in a fixed cell (24 atoms, 16 k-points, cell with vacuum, 6 steps): 5 s on one H100 GPU.", "r²SCAN+rVV10 single point with band energies, 2 runs (32 atoms, 20 k-points, bands at 29 k-points, cell with vacuum): 48 to 83 s each on 16 vCPUs.", "r²SCAN+rVV10 single point with band energies, 2 runs (8 atoms, bands at 1 k-point): 8 s (75 k-points) and 11 s (5×5×5 k-mesh) on 4 vCPUs (AMD EPYC).", "HSE06 single point with band energies (8 atoms, 75 k-points, bands at 2 k-points): 16 s on 16 vCPUs (AMD EPYC).", "HSE06 single point, 2 runs (24 atoms, 9 k-points, cell with vacuum): 52 to 53 s each on 16 vCPUs (AMD EPYC).", "Together these used 5.8 vCPU-hours and 5 s of an H100.", "These runs were for 6 cuts of its faces together."]}}